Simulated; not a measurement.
{"film": "amorphous In–Zn oxide (In:Zn = 2:1)", "defect": "one added H", "method": "Plane-wave PAW DFT in VASP 6.6.1, with the potentials In_d, Ga_d_GW, Zn, O and H, at 450 eV, in a periodic amorphous cell of about 72 metal atoms, made self-consistent at the one k-point (¼, ¼, ¼). Each run begins with a rough one in PBEsol, which in a charged cell gives a BRMIX warning, as it starts from neutral atoms. Every run is a single point at a structure that r²SCAN relaxed in our DFT code, in a cell that a learned potential had quenched. A defect's structure is a minimum from a search about one site. It needn't be the lowest there, nor its charge the stable one. The cell has one defect for about 100 O, and a uniform background cancels any charge. Its O are matched to the perfect film's by the least movement, which also names any vacant site, and a distance from the defect is from the nearest of that site and its H. r²SCAN and LAK are meta-GGAs, and HSE06 is a screened hybrid. A shift is a core electron's binding energy, as XPS sees it, less its element's mean in the perfect cell. An initial-state shift has no hole, and is that of the depth of r²SCAN's 1s level, for the metals too. A shift with the hole comes from the cost in total energy of taking an electron from one atom's O 1s, In 3d, Ga 2p or Zn 2p shell and out of the cell, while the valence electrons relax, without spin, and the atoms and the other core electrons are held. That cost less the 1s level's depth is set against its mean over eight O, or two atoms of that metal, drawn at random from the perfect cell, and the difference is added to the initial-state shift. A defect's cell is aligned with the perfect one on the levels of the half of the atoms that lie furthest from the defect. The atoms described are any hydroxyl's O, the nearest metal to any H on metal and, where electrons are trapped, the nearby metal or pair of metals whose spheres gain most s electrons in r²SCAN. Beside an H, those must also match the metals that hold the electrons in our DFT code. If that leaves no O or no metal, the most changed one is added, which is that within 4 Å whose 1s level the defect moves most, up or down. In, Ga and Zn count as bonded to O within 2.65, 2.35 and 2.5 Å, and to H within 2.45, 2.2 and 2.25, and H to O within 1.3.", "film's_making": "The film is modelled by 8 cubic, periodic and stoichiometric cells of 168 atoms, with no surface and no hydrogen of their own. A learned potential cooled each from a melt, at 30 K/ps from 1,900 to 700 K, at no pressure. Most compositions were cooled more slowly, but those like this one then tend to crystallise. r²SCAN relaxed the cells to zero pressure, though a cube keeps a shear stress of about 1 GPa, and aged them: it put a vacancy (neutral, and +2) or a proton at each O, or a hydride beside each metal atom, relaxed, undid that and relaxed again, and kept any form that was over 0.04 eV lower with no O–O or metal–metal bond. A wider search can still find lower ones. A sputtered or ALD film isn't made so, and its structure may differ.", "known_errors": "An initial-state shift can have the wrong sign beside a defect: in our first 450 or so defects, r²SCAN's hole added 0.4 to 1.0 eV at a hydroxyl, and took 0.3 to 1.0 eV from a metal with trapped electrons, 0.2 ± 0.1 from a hydride's metal and 0.1 ± 0.2 from an O beside a vacancy. Beside a charged defect that was alone, with no free carriers, the shifts would be roughly 0.2 eV higher for each positive charge and lower for each negative one, which can be 100% of them, and that isn't added. The few drawn atoms leave the zero of the shifts with a hole unsure by about 0.04 eV, or 8% of a shift of 0.5 eV. In five defects' cells, a cutoff of 600 eV or four k-points moved r²SCAN's shifts by at most 0.01 eV, or 2% of their mean size. Between gases, such shifts were within about 5% of those of PySCF with all electrons, though each metal had only two or three gases. No larger cell was tried, and no second code has repeated a film.", "lab_check": "Against hydroxyls' measured O 1s shifts in eight crystalline hydroxides and oxyhydroxides, r²SCAN's were 14% (0.16 eV) off on average, mostly too small, which passes our bar of 25%. LAK's and HSE06's were 12% off. In amorphous InGaZnO₄, ZnGa₂O₄ and ZnAl₂O₄, seven separations of O 1s from a metal's line, less the same in that metal's own oxide, were 92% (0.23 eV) off in r²SCAN, which misses that bar, though the sources themselves scatter by 0.1 to 0.3 eV. The shifts of metal–metal bonds in GaSe and InSe had the right sign and were 33% too small, but are too few for a test. No shift at a vacancy or a hydride was checked.", "series": "XPS shifts: added H atoms in amorphous In–Zn oxide (In:Zn = 2:1)", "cell": {"name": "cell 7, site 115", "atoms_with_no_defect": "In48 Zn24 O96", "side_Å": 13.01, "film's_density_g/cm³": 6.48}, "charge": "−1", "hydrogen_is": "a hydroxyl", "atoms_within_4_Å_of_the_defect_or_described_below,_by_their_numbers_in_this_cell,_xyz_in_Å": "H 168: 0.00 0.00 0.00; O 100: 0.46 -0.23 0.83; O 125: -0.01 0.33 -1.91; Zn 58: 1.91 1.15 0.83; Zn 63: 0.71 -2.29 0.81; In 36: -2.58 0.68 -0.05; O 115: 0.60 2.62 0.69; In 21: 1.96 -0.62 -1.93; In 45: -0.46 -0.41 2.93; In 46: -0.14 2.39 -1.90; O 89: 2.02 -2.23 -0.61; O 73: -1.89 1.11 2.16; In 9: -2.29 -2.05 0.32; O 107: -1.09 -2.18 2.02; O 105: 3.14 0.47 -0.54; O 147: -0.69 -3.30 -0.46; O 111: -2.26 2.49 -1.11; In 44: -1.25 -0.92 -3.21; O 80: 1.60 -1.23 3.06; O 132: 0.56 -2.00 -3.08; In 30: -0.41 2.80 2.51; O 158: 1.93 2.88 -1.91", "about_this_form": ["Its H is bonded as at charge +1, and metals nearby trap the two further electrons. Except in Ga-rich films with no In, such forms nearly always lie over their site's form at +1 in HSE06, even with the Fermi level at the conduction edge.", "The film doesn't go back once this defect is undone, so its changes include a lasting rearrangement."], "atoms": [{"line": "O 1s of atom 100", "is": "a hydroxyl's O", "neighbours_(and_how_many_O_each_metal_has)": "Zn at 2.00 Å (4 O), Zn at 2.08 Å (5 O), In at 2.30 Å (6 O); H at 0.976 Å", "from_the_defect_Å": 0.98, "in_the_perfect_film": "In at 2.00 Å (4 O), In at 2.08 Å (5 O), In at 2.11 Å (5 O)", "moved_from_there_Å": 3.39, "initial-state_shift_in_r²SCAN_eV": 0.4, "of_which_the_change_from_the_perfect_film_eV": 0.51, "shift_with_the_hole_eV": {"r²SCAN": 1.18, "LAK": 1.29, "HSE06": 1.13}}, {"line": "In 3d of atom 36", "is": "a metal with a share of the trapped electrons", "neighbours": "O at 2.05, 2.12 and 2.35 Å; nearest metal In at 2.77 Å", "from_the_defect_Å": 2.67, "in_the_perfect_film": "O at 2.00, 2.06, 2.06 and 2.15 Å; nearest metal In at 3.19 Å", "moved_from_there_Å": 0.32, "s_electrons_gained_in_r²SCAN": 0.15, "initial-state_shift_in_r²SCAN_eV": 0.54, "of_which_the_change_from_the_perfect_film_eV": 0.2, "shift_with_the_hole_eV": {"r²SCAN": 0.0, "LAK": -0.01, "HSE06": 0.02}}, {"line": "In 3d of atom 9", "is": "a metal with a share of the trapped electrons", "neighbours": "O at 2.08, 2.10, 2.17 and 2.27 Å; nearest metal In at 2.77 Å", "from_the_defect_Å": 3.09, "in_the_perfect_film": "O at 2.08, 2.08, 2.09, 2.11 and 2.15 Å; nearest metal Zn at 3.16 Å", "moved_from_there_Å": 0.48, "s_electrons_gained_in_r²SCAN": 0.07, "initial-state_shift_in_r²SCAN_eV": 0.09, "of_which_the_change_from_the_perfect_film_eV": 0.66, "shift_with_the_hole_eV": {"r²SCAN": -0.34, "LAK": -0.41, "HSE06": -0.35}}], "other_atoms_within_4_Å": {"columns": "the atom (and its neighbours), its distance from the defect in Å, its initial-state shift in r²SCAN, and the change in that from the perfect film, in eV", "rows": ["O 125 (In3) 1.93 0.12 0.17", "Zn 58 (4 O) 2.37 -0.09 -0.06", "Zn 63 (5 O) 2.53 -0.61 -0.36", "O 115 (In2Zn) 2.77 -0.18 -0.07", "In 21 (5 O) 2.82 -0.21 0.04", "In 45 (6 O, was 5 O) 3.00 -0.46 -0.19", "In 46 (5 O) 3.06 0.08 0.07", "O 89 (In2Zn) 3.07 -0.73 -0.03", "O 73 (In4) 3.07 0.10 -0.59", "O 107 (In2Zn2) 3.17 -0.28 -0.41", "O 105 (InZn2, was In2Zn2) 3.22 -0.31 -0.07", "O 147 (In3Zn) 3.40 -0.53 0.16", "O 111 (In3Zn) 3.54 0.41 -0.06", "In 44 (5 O) 3.57 0.42 0.41", "O 80 (In3, was In2Zn2) 3.66 -0.67 -0.58", "O 132 (In4) 3.71 -0.10 0.12", "In 30 (6 O) 3.78 0.14 -0.07", "O 158 (In3Zn) 3.96 -0.26 0.06"]}, "initial-state_shifts_in_r²SCAN_of_the_cell's_95_O_other_than_a_hydroxyl's": {"mean_change_from_the_perfect_film_of_the_11_within_4_Å_eV": -0.12, "greatest_eV": {"here": 0.73, "at_the_same_sites_in_the_perfect_film": 0.89}, "number_over_+0.8_eV": {"here": 0, "at_the_same_sites_in_the_perfect_film": 1}}, "rough_addition_to_the_shifts_beside_the_defect_if_it_were_alone,_with_no_background_or_free_carriers,_as_a_point_charge_in_the_film's_calculated_static_permittivity_eV": -0.18, "mean_seconds_for_one_hole_on_16_vCPUs,_with_the_last_two_starting_from_r²SCAN's_orbitals": {"the start in PBEsol": 203, "r²SCAN": 490, "LAK": 438, "HSE06": 2093}, "run_times": ["r²SCAN ground state, with core levels and field gradients, in VASP, 2 runs (168 to 169 atoms): 639 to 890 s each on 16 vCPUs (AMD EPYC, Intel Xeon).", "single points with a core hole in r²SCAN, then LAK, then HSE06, in VASP, 3 runs (169 atoms): 2,889 to 3,727 s each on 16 vCPUs (AMD EPYC, Intel Xeon).", "LAK ground state, with core levels and field gradients, in VASP (169 atoms): 958 s on 16 vCPUs (AMD EPYC).", "HSE06 ground state, with core levels and field gradients, in VASP (169 atoms): 2,884 s on 16 vCPUs (AMD EPYC)."]}